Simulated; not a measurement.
{"formula": "HgS", "space_group": "F-43m", "property": "point defect", "of": {"defect": "interstitial S"}, "method": {"name": "r²SCAN+rVV10 supercell at one k-point, searched from several starting structures in PBEsol, corrected for its size, and set against HSE06's band edges", "program": "VASP 6.6.1, with our DFT code for the band edges and the permittivity, and pydefect 0.10.1 for the correction", "known_error": "This sort of defect wasn't checked systematically, but donors' levels deeper than 0.1 eV were 0.4 eV from measured ones on average, and anion vacancies' 0.6 eV; formation energies were 0.5 eV off for Schottky and Frenkel pairs, nearly all in halides, and a like calculation of neutral oxygen vacancies was 0.8 eV off; those tests had no host whose gap r²SCAN closes."}, "notes": ["Only the nearest neighbours are listed, so longer bonds may be left out.", "The remaining notes are on the crystal's structure and ground state.", "A real form can lie above another if it is made at high pressure or temperature. DFT can also misrank two forms, as r²SCAN puts rutile above anatase, and hcp Co above bcc."], "caution": "Some of these results are doubtful; see the notes after them.", "values": {"host_band_gap_eV": 0.39, "stable_charges": [0], "further_charges_may_be_stable": true, "transition_levels": [], "formation_energy_with_fermi_level_at_valence_band_top_eV": {"0": 1.04}, "formation_energy_with_fermi_level_in_mid_gap_eV": 1.04, "growth_for_these_energies": {"favours_the_defect": "most", "chemical_potentials_from_elements_at_0_K_eV": {"S": 0.0}, "in_equilibrium_with": ["elemental S"]}, "opposite_growth": {"chemical_potentials_from_elements_at_0_K_eV": {"S": -0.4}, "in_equilibrium_with": ["elemental Hg"], "adds_to_formation_energy_eV": 0.4}}, "structure": {"cell": {"a": 5.895}, "sites": [["Hg", "4a", 0, 0, 0], ["S", "4c", 0.25, 0.25, 0.25]], "relaxed_in": "r²SCAN+rVV10", "starting_structure": "a measured one from the Crystallography Open Database"}, "ground_state": {"method": "r²SCAN+rVV10", "program": "our DFT code", "energy_above_hull_meV_per_atom": 42, "magnetic_order": "none"}, "notes_on_the_results": {"notes": ["Charges from 0 to −2 were calculated, in a supercell of 54 atoms whose images lie 12.5 Å apart. There, at one mean-value k-point, away from Γ, VASP relaxed eleven defect structures with PBEsol, and then, with r²SCAN+rVV10, the best at each charge that the defect held. A relaxation stops, often at its first step in the second functional, once it is predicted to gain under 4 meV more in the first or 8 meV in the second, and that gain is counted. One that runs out of steps may have up to 50 meV left. The size correction (after Kumagai and Oba) uses a static permittivity of 18.9, from our DFT code's perturbation theory with r²SCAN. That functional gives this crystal next to no gap, so the permittivity is a rough one, from a coarse k-mesh that avoids the points of high symmetry, and with the response to a field in HSE06.", "Aligned by the mean electrostatic potential, HSE06's valence-band top lies 0.32 eV below r²SCAN+rVV10's, and its conduction-band bottom 0.07 eV above r²SCAN+rVV10's, whose gap is 0.00 eV with the supercell's settings. Since its bands meet or nearly do, r²SCAN+rVV10's edges needn't be the same states as HSE06's, so whatever rests on them is rough. Spin–orbit coupling is left out, and may narrow that gap by up to a few tenths of an eV. Unless it is said below, a deep level stays put while those edges move, so its depth changes by that edge's shift.", "The defect is neutral at every Fermi level, with no level in the gap.", "At a charge of 0, it has 1 S at 2.10 Å and 1 Hg at 2.35 Å, and one S atom has moved 0.9 Å away from it.", "No run was made at a positive charge, since the search stops where PBEsol shows no level of the defect's own for more holes, so such a state isn't ruled out.", "With the Fermi level at the valence-band top, the formation energy is 4.16 eV at a charge of −1 and 5.47 eV at −2. By these runs those charges are never stable, and in a larger cell the defect may not keep them.", "The remaining notes are on the crystal's structure and ground state.", "The crystal lies 42 meV per atom above another structure of this formula, a measured one (COD 9012082) in space group P3_221.", "The ground state's bands, in r²SCAN+rVV10, touch or overlap only slightly, and that functional can close a real gap."]}, "run_times": {"this_property": ["Our DFT code, r²SCAN single point, 2 runs (2 atoms): 3 s (6×6×6 k-mesh) and 6 s (16×16×16 k-mesh) on 4 vCPUs (AMD EPYC).", "Our DFT code, r²SCAN single point with band energies, 4 runs (2 atoms): from 3 s (1,024 k-points, bands at 2 k-points) to 8 s (1,024 k-points, bands at 413 k-points) on 4 vCPUs (AMD EPYC), summing to 21 s.", "Our DFT code, HSE06 single point (2 atoms, 7×7×7 k-mesh): 6 s on 16 vCPUs (AMD EPYC).", "Our DFT code, HSE06 single point with band energies, 2 runs (2 atoms, 7×7×7 k-mesh, bands at 2 k-points): 10 to 11 s each on 16 vCPUs (AMD EPYC).", "Our DFT code, r²SCAN DFPT permittivity and Born charges with their ground state, stopped by an error (2 atoms, 6×6×6 k-mesh): 4 s on 16 vCPUs (AMD EPYC).", "Our DFT code, HSE06 DFPT permittivity and Born charges with their ground state (2 atoms, 6×6×6 k-mesh): 3.8 min on 16 vCPUs (AMD EPYC).", "Our DFT code, r²SCAN DFPT Γ-point phonons with their ground state (2 atoms, 6×6×6 k-mesh): 19 s on 4 vCPUs (AMD EPYC).", "pydefect, finite-size charge corrections, 7 runs: 2 to 3 s each on 4 vCPUs (AMD EPYC), summing to 20 s.", "Its runs, timed or not, include those on the perfect crystal, and any on an element, but not those behind its hull of competing phases."]}}